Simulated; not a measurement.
{"material": "amorphous SrTiO₃", "defect": "As in place of Ti", "method": "These results are calculated by density functional theory, in the hybrid HSE06 unless a key names another functional. The film is modelled by 6 periodic cells, with no surface, which were chosen from 8 for a low energy and a wide gap. First the learned potential PET-MAD-S 1.6 quenched them from the melt at about 60 K/ps, with springs to keep hot anions from pairing. r²SCAN then aged each by keeping whichever of over 100 local disturbances lowered it, and r²SCAN+rVV10 relaxed it to zero stress. Plain r²SCAN then relaxed its atoms once more. Each site is a random Ti atom of a cell. The film only relaxes about the defect, and isn't melted or annealed with it, so an impurity that was there during growth may be bonded otherwise. Our plane-wave PAW DFT code relaxed each charge at fixed volume and spin, first in r²SCAN (500 eV) from distorted starts and from the neighbouring charges' structures, and then in HSE06 (450 eV) from the best of those, at Γ. Spin–orbit coupling and zero-point motion are left out. Charged cells have Kumagai and Oba's correction, and vertical levels that of Gake et al., both in our own code, with the film's dielectric constants from perturbation theory in r²SCAN, at Γ in one to three of its cells.", "known_error": "In our tests, mostly on vacancies, H and main-group guests in oxides and nitrides, a site's thermodynamic level in HSE06 moved by 0.05 eV in VASP at the same structures (root mean square), by 0.2 in a cell four times as large, and by 0.2 with 60% more starts, which moved a mean of six sites by 0.1. Most hardly moved, and a few by 1 eV or more. Those starts moved HSE06's vertical levels by 0.4 eV, and formation energies in both HSE06 and r²SCAN by 0.2, apart from two sites in Si₃N₄. Where we compared them, HSE06's gaps of such cells lay from about 1.5 eV under measured ones (SiO₂ and AlN) to about 1 over (Nb₂O₅), so whether a level near an edge is in a real film's gap isn't settled.", "check_against_measurements": "In HSE06, eleven vertical levels in amorphous oxides were 0.9 eV from measured absorption, photoemission and detrapping energies (root mean square), which misses our bar of 0.6, though an absorption also has the attraction that these leave out. The error in a change was 1.2 eV, against 2.1 for predicting none. HSE06's thermodynamic levels in two silicate glasses failed against redox potentials in melts: under 80% of pairs were in order, and changes were worse than predicting none. A melt compensates each charge and these cells don't, and the errors follow the defect's charge, by about 1 eV for each unit.", "definitions": "A level is the Fermi level at which two relaxed charges are equal in energy, whatever barrier lies between them. A vertical level keeps the atoms of its first charge, and has no attraction between electron and hole. Each method's edges are its own highest filled and lowest empty levels of the same cell with nothing added. They can be tail states, and they and the film's own traps can lie on the miscoordinated atoms that a fast quench leaves. U is the level at which a charge gains an electron less that at which it loses one. It is given only at sites where every carrier is on or beside the defect, and the spin on the As changes in both steps with no bond between anions made or broken, so its mean needn't be the difference of the mean levels. A carrier counts as spread if under about half of it lies in a sphere of 15 atoms' volume. So small a cell can't hold a shallow, hydrogen-like state. A state with no unpaired electron is spin-restricted. Each method has its own state of each charge, which is the lowest that it found, except that one with a spread carrier has to be 0.7 eV lower to count, and one with a carrier trapped elsewhere 0.5 eV. Charges that weren't tried can be lower, as the film itself can trap further carriers. A bond is any contact within 0.45 Å of the covalent radii's sum that no third atom bridges at over 80°. Formation energies have the Fermi level at the method's own valence edge, and exchange atoms with black As and ω-Ti. They leave out what the glass itself gained, where undoing the defect shows a gain. If the As held all the change, its formal valence would be the charge plus 4. An atom's spin or share is that in its Voronoi cell.", "charges_tried": ["+1", "0", "−1"], "site": "2 of 6", "place_angstrom": [1.8, 3.7, 3.04], "bonds_of_the_Ti_that_was_there_in_r2scan": "O at 1.77, O at 1.82, O at 1.93, O at 1.94, O at 2.12 Å", "the_host_cells_atoms_by_number_of_bonds_in_r2scan": {"O": {"3": 7, "4": 38, "5": 17, "6": 1}, "Sr": {"6": 3, "7": 11, "8": 7}, "Ti": {"5": 13, "6": 8}}, "structure_before_relaxing_made_from_the_r2scan_host": {"lattice_angstrom": [[11.534, 0.091, -0.098], [0.096, 11.229, 0.126], [-0.103, 0.135, 11.488]], "positions_angstrom": {"O1": [8.38, 7.95, 10.13], "O2": [4.61, 2.37, 6.83], "O3": [7.2, 2.28, 3.67], "O4": [6.76, 10.89, 2.74], "O5": [7.69, 5.24, 9.97], "O6": [11.36, -0.36, 6.58], "O7": [10.7, 9.31, 10.95], "O8": [5.67, 4.85, 3.62], "O9": [4.94, 5.02, 6.46], "O10": [11.54, 4.86, 2.62], "O11": [4.14, 9.87, 1.78], "O12": [8.51, 5.2, 7.33], "O13": [3.15, 4.48, 2.19], "O14": [4.56, 5.57, 9.33], "O15": [10.23, 6.51, 8.68], "O16": [1.41, 1.75, 7.36], "O17": [5.02, 7.64, 6.05], "O18": [3.76, 7.0, 0.78], "O19": [5.46, 4.65, 0.82], "O20": [0.33, 8.1, 3.6], "O21": [6.53, 7.17, 8.21], "O22": [9.81, 6.85, 0.97], "O23": [11.4, 7.83, 6.53], "O24": [1.62, 9.09, 1.48], "O25": [8.96, 10.91, 8.82], "O26": [3.19, 9.41, 5.49], "O27": [11.47, 4.99, 6.57], "O28": [7.62, 8.98, 4.73], "O29": [4.01, 6.8, 3.72], "O30": [1.6, 4.91, 4.54], "O31": [1.08, 2.58, 1.64], "O32": [8.16, 2.4, 9.45], "O33": [10.43, 3.26, 4.6], "O34": [7.47, 1.26, 6.22], "O35": [4.3, 1.91, 1.58], "O36": [8.81, 4.68, 2.22], "O37": [8.95, 0.12, 3.73], "O38": [-1.6, 1.86, 7.68], "O39": [2.69, 11.01, 11.24], "O40": [9.75, 9.31, 2.16], "O41": [7.08, 6.46, 5.16], "O42": [8.62, 1.1, 1.15], "O43": [3.93, 11.09, 7.53], "O44": [9.85, 6.05, 4.87], "O45": [2.6, 3.55, 10.88], "O46": [1.91, 8.58, 10.61], "O47": [6.22, 7.1, 2.01], "O48": [0.29, 2.51, 9.98], "O49": [0.62, 5.16, 0.01], "O50": [7.99, 9.84, 0.37], "O51": [10.23, 3.5, 0.21], "O52": [2.38, 2.31, 4.07], "O53": [5.19, 2.52, 10.67], "O54": [3.86, 8.23, 8.31], "O55": [6.14, 9.72, 6.91], "O56": [5.38, 0.42, 4.87], "O57": [0.51, 10.89, 3.69], "O58": [8.76, 8.02, 7.04], "O59": [0.46, 11.06, 9.52], "O60": [2.68, 6.05, 7.46], "O61": [5.0, 9.24, 10.86], "O62": [0.21, 11.08, 0.99], "O63": [6.3, 0.81, 8.45], "Sr64": [5.18, 9.21, 3.76], "Sr65": [6.05, 3.64, 8.62], "Sr66": [1.92, 0.25, 5.49], "Sr67": [8.41, 7.09, 3.1], "Sr68": [1.54, 6.69, 1.9], "Sr69": [2.83, 1.34, 9.32], "Sr70": [2.33, 0.44, 1.95], "Sr71": [2.2, 6.3, 9.93], "Sr72": [10.47, 1.81, 2.69], "Sr73": [7.65, 3.33, 0.41], "Sr74": [10.14, 9.52, 5.13], "Sr75": [10.64, 9.05, 8.55], "Sr76": [5.95, 6.85, 10.92], "Sr77": [9.91, 0.92, 10.69], "Sr78": [8.11, 4.1, 5.07], "Sr79": [2.45, 3.83, 6.55], "Sr80": [1.92, 7.34, 5.42], "Sr81": [4.8, 2.63, 3.85], "Sr82": [10.02, 4.0, 8.96], "Sr83": [5.58, 0.08, 0.41], "Sr84": [6.84, 9.65, 9.26], "Ti85": [10.31, 6.44, 6.81], "Ti86": [1.03, 10.15, 11.15], "Ti87": [4.27, 9.33, 6.96], "Ti88": [4.43, 6.47, 7.77], "Ti89": [-0.35, 4.73, 4.76], "Ti90": [0.15, 9.56, 2.52], "Ti91": [4.87, 5.97, 2.19], "Ti92": [7.12, 8.12, 6.22], "Ti93": [3.61, 8.89, 0.33], "Ti94": [4.18, 3.4, 11.87], "Ti95": [9.34, 8.48, 0.13], "Ti96": [5.41, 0.78, 6.79], "Ti97": [8.18, 6.44, 8.71], "Ti98": [11.46, 0.96, 7.76], "Ti99": [0.76, 3.48, 11.42], "Ti100": [7.25, 0.69, 4.36], "Ti101": [10.25, 5.04, 1.25], "Ti102": [8.2, 1.19, 8.06], "Ti103": [8.43, 10.74, 2.06], "Ti104": [5.31, 6.03, 5.0], "As105": [1.8, 3.7, 3.04]}}, "gap_in_hse06_ev": 5.0, "gap_in_r2scan_ev": 3.65, "levels": [{"charges": "+1/0", "above_valence_edge_in_hse06_ev": 3.51, "below_conduction_edge_in_hse06_ev": 1.49, "above_valence_edge_in_r2scan_ev": 2.51}, {"charges": "0/−1", "above_valence_edge_in_hse06_ev": 2.34, "below_conduction_edge_in_hse06_ev": 2.66, "above_valence_edge_in_r2scan_ev": 1.64}, {"charges": "+1/−1", "above_valence_edge_in_hse06_ev": 2.92, "below_conduction_edge_in_hse06_ev": 2.08, "above_valence_edge_in_r2scan_ev": 2.07}], "vertical_levels": [{"from_charge": "0", "to_charge": "+1", "above_valence_edge_in_hse06_ev": 1.16, "below_conduction_edge_in_hse06_ev": 3.84}, {"from_charge": "0", "to_charge": "−1", "above_valence_edge_in_hse06_ev": 4.11, "below_conduction_edge_in_hse06_ev": 0.89}, {"from_charge": "−1", "to_charge": "0", "above_valence_edge_in_hse06_ev": 0.63, "below_conduction_edge_in_hse06_ev": 4.37}], "u_by_charge_in_hse06_ev": {"0": -1.17}, "states_in_hse06": [{"charge": "+1", "unpaired_electrons": 0, "lowest_of_the_charges_tried_at_fermi_levels": "below 2.92 eV", "formation_energy_in_r2scan_ev": 4.32, "correction_included_in_hse06_ev": 0.11, "bonds_of_the_added_As": "O at 1.67, O at 1.69, O at 1.70, O at 1.70 Å", "other_minima": [{"uncorrected_energy_over_this_in_hse06_ev": 0.24, "unpaired_electrons": 0}], "unpaired_electrons_tried_in_either_method": [0], "starts": {"HSE06": 2, "r²SCAN": 8}, "largest_force_ev_per_angstrom": 0.04, "relaxed_positions_of_atoms_that_moved_over_0.15_angstrom": {"O1": [8.45, 8.01, 10.0], "O2": [4.73, 2.27, 6.68], "O3": [7.4, 2.11, 3.9], "O10": [11.3, 5.44, 2.58], "O14": [4.45, 5.44, 9.24], "O18": [3.82, 7.09, 0.99], "O20": [0.27, 8.32, 3.72], "O22": [9.54, 6.83, 0.86], "O23": [11.5, 7.87, 6.68], "O25": [8.89, 10.92, 8.97], "O27": [11.59, 5.15, 6.36], "O28": [7.59, 9.14, 4.87], "O30": [1.59, 4.68, 4.33], "O31": [0.93, 2.87, 2.06], "O33": [10.35, 3.46, 4.51], "O34": [7.56, 0.89, 6.3], "O35": [4.55, 1.89, 1.72], "O36": [8.62, 4.66, 2.29], "O37": [9.05, -0.03, 3.67], "O39": [2.7, 10.86, 11.18], "O40": [9.82, 9.32, 2.01], "O44": [9.82, 6.21, 4.88], "O45": [2.48, 2.8, 11.4], "O46": [1.88, 8.45, 10.75], "O49": [1.0, 5.07, -0.45], "O51": [10.34, 3.61, 0.31], "O52": [2.61, 2.32, 4.05], "O54": [3.71, 8.14, 8.3], "O56": [5.48, 0.27, 4.88], "O57": [0.63, 11.08, 3.58], "O60": [2.72, 6.0, 7.18], "Sr67": [8.4, 7.26, 3.12], "Sr68": [1.45, 6.72, 1.36], "Sr70": [2.36, 0.56, 1.76], "Sr71": [1.48, 6.7, 9.14], "Sr72": [10.35, 1.83, 2.82], "Sr75": [10.45, 9.14, 8.54], "Sr76": [5.76, 6.76, 10.85], "Sr78": [8.08, 4.25, 5.0], "Sr80": [1.91, 7.35, 5.25], "Sr81": [5.06, 2.53, 3.98], "Ti89": [-0.41, 4.89, 4.6], "Ti94": [4.18, 3.29, 11.99], "Ti100": [7.37, 0.47, 4.44], "Ti101": [10.01, 5.12, 1.37], "As105": [2.04, 3.6, 3.1]}}, {"charge": "0", "unpaired_electrons": 1, "carriers": "on or beside the defect", "formation_energy_in_r2scan_ev": 6.83, "bonds_of_the_added_As": "O at 1.72, O at 1.74, O at 1.90, O at 1.91 Å", "atoms_with_most_spin": [{"atom": "As105", "spin": 0.35}, {"atom": "O30", "spin": 0.21, "from_the_added_atom_angstrom": 1.9, "bonds": "As at 1.91, Ti at 2.03, Sr at 2.46, Sr at 2.67, Sr at 3.05 Å"}, {"atom": "O31", "spin": 0.19, "from_the_added_atom_angstrom": 1.9, "bonds": "As at 1.90, Ti at 1.93, Sr at 2.49, Sr at 2.60 Å"}], "unpaired_electrons_tried_in_either_method": [1], "starts": {"HSE06": 1, "r²SCAN": 18}, "largest_force_ev_per_angstrom": 0.046, "relaxed_positions_of_atoms_that_moved_over_0.15_angstrom": {"O10": [11.27, 5.28, 2.64], "O13": [3.08, 4.35, 2.27], "O22": [9.63, 6.9, 0.88], "O36": [8.69, 4.72, 2.08]}}, {"charge": "−1", "unpaired_electrons": 0, "carriers": "on or beside the defect", "lowest_of_the_charges_tried_at_fermi_levels": "above 2.92 eV", "formation_energy_in_r2scan_ev": 8.46, "correction_included_in_hse06_ev": 0.09, "bonds_of_the_added_As": "O at 1.75, O at 1.77, O at 1.84 Å", "unpaired_electrons_tried_in_either_method": [0, 2], "starts": {"HSE06": 1, "r²SCAN": 18}, "largest_force_ev_per_angstrom": 0.029, "relaxed_positions_of_atoms_that_moved_over_0.15_angstrom": {"O2": [4.67, 2.42, 7.01], "O7": [10.73, 9.15, 10.87], "O10": [11.2, 5.31, 2.69], "O13": [3.11, 4.31, 2.41], "O22": [9.56, 6.89, 0.88], "O31": [0.84, 2.23, 1.22], "O36": [8.75, 4.66, 2.02], "O48": [0.33, 2.57, 9.83], "O49": [0.63, 5.2, 0.21], "O51": [10.21, 3.63, 0.02], "O52": [2.66, 2.45, 4.45], "O62": [0.2, 10.86, 0.92], "Sr68": [1.61, 6.57, 2.11], "Sr70": [2.29, 0.4, 1.79], "Sr71": [2.21, 6.19, 10.06], "Sr77": [10.07, 1.05, 10.71], "Sr81": [4.89, 2.62, 3.63], "Ti86": [1.01, 9.99, 11.1], "Ti101": [10.21, 5.15, 1.15], "As105": [1.83, 3.59, 3.37]}}]}